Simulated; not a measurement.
{"formula": "Ti2Nb5Ru", "space_group": "Pbam", "property": "Bader charges", "method": {"name": "r²SCAN, with Bader's analysis of the density", "program": "our DFT code", "known_error": "In our tests on over 100 crystals, our DFT code's and VASP's mean charges of an element differed by 0.01 e in the median, and by about 0.3 e at most, in perchlorates, where our DFT code's match a calculation with all the electrons."}, "notes": ["Sites are numbered by element in the order of the structure's list, and are given only where an element's atoms differ by 0.05 e or more.", "A Bader charge is not an oxidation state: in a salt it's usually smaller, and in an alloy it also counts how the atoms share the space.", "Our own script averages the atoms' charges, and gives any maximum of the density on a bond between two like atoms of a non-metal or metalloid to those atoms.", "Electrons between the atoms, as in an electride, count as an atom's unless the density has a maximum there."], "values": {"mean_charges_e": {"Ti": 1.04, "Nb": -0.1, "Ru": -1.6}, "charges_of_unlike_sites_e": {"Nb1": -0.16, "Nb2": 0.12, "Nb3": -0.27}, "mean_basin_volumes_Å3": {"Ti": 11.3, "Nb": 18.4, "Ru": 21.5}}, "structure": {"cell": {"a": 6.516, "b": 13.052, "c": 3.204}, "sites": [["Ti", "4g", 0.222, 0.3827, 0], ["Nb", "2b", 0, 0, 0.5], ["Nb", "4g", 0.2413, 0.1238, 0], ["Nb", "4h", 0.0232, 0.7512, 0.5], ["Ru", "2d", 0, 0.5, 0.5]], "relaxed_in": "r²SCAN", "starting_structure": "a calculated one from the Alexandria database"}, "ground_state": {"method": "r²SCAN", "program": "our DFT code", "energy_above_hull_meV_per_atom": 73, "magnetic_order": "none"}, "run_times": {"this_property": ["Our DFT code, r²SCAN single point with Bader charges (16 atoms, 324 k-points): 35 s on 16 vCPUs (Intel Xeon)."]}}